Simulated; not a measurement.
{"formula": "SrPdPtGa2", "space_group": "P4/nmm", "property": "optical response and colour of a metal", "method": {"name": "r²SCAN", "program": "dft", "known_error": "In our tests on 21 metals, its reflectance near 633 nm missed the measured one by 4 percentage points in the median, but by 19 to 28 in copper, TiN and AuAl₂, and in an earlier test by 38 in VN."}, "notes": ["The spectrum is that of independent particles, without local fields or spin–orbit coupling. The free electrons' damping isn't calculated, but taken as 0.1 eV. The transitions between bands are smeared by 0.1 eV, and their lifetimes, which would smooth peaks and dips, are left out.", "A reflectance is a flat surface's at normal incidence, and the colour is that of its mirror reflection in daylight. They and ε are means over polarisations. The film is free-standing and has that mean ε, and the sunlight is AM1.5G. The sphere is far smaller than the wavelength, and a value for a range is a mean over photon energy.", "The lowest plasmon is taken as the first energy at which ε₁ rises through zero with an ε₂ under 2, or under 5 if that zero is sharp. The strongest peak of energy loss can lie far higher. Over 8 eV ε₁ often grazes zero, so the plasmon can be many eV wide, and another zero could have counted. Its energy hasn't been tested against measurement."], "structure": {"origin_choice": 2, "cell": {"a": 4.446, "c": 10.026}, "sites": [["Sr", "2c", 0.25, 0.25, 0.2473], ["Pd", "2a", 0.75, 0.25, 0], ["Pt", "2c", 0.25, 0.25, 0.6279], ["Ga", "2b", 0.75, 0.25, 0.5], ["Ga", "2c", 0.25, 0.25, 0.8788]], "relaxed_in": "r²SCAN", "starting_structure": "a calculated one from the Open Quantum Materials Database"}, "values": {"unscreened_plasma_energy_of_free_electrons_eV": 4.78, "least_unscreened_plasma_energy_over_polarisations_eV": 3.32, "polarisation_of_plasmon_and_onset": "across c", "lowest_plasmon_eV": 11.88, "interband_onset_eV": null, "reflectance_percent": {"450 nm": 54, "550 nm": 65, "633 nm": 66, "650 nm": 66}, "permittivity_at_633_nm": {"ε1": -11, "ε2": 14}, "interband_ε2": {"0.5 eV": 86, "0.75 eV": 58, "1 eV": 38, "1.25 eV": 24, "1.5 eV": 18, "2 eV": 13, "3 eV": 6.4, "5 eV": 4.5}, "plasmonic_quality_−ε1/ε2_at_633_nm": 0.75, "colour_CIELAB": {"L*": 84, "a*": -2, "b*": 10, "C*": 10}, "sunlight_absorbed_by_an_opaque_piece_percent": 32, "daylight_through_a_10_nm_film_percent": 35, "width_of_hyperbolic_range_eV": 0.0, "absorption_of_a_small_sphere_in_water_um2_per_um3": {"400 to 700 nm": 29, "700 to 1350 nm": 5.1}, "mean_interband_ε2_from_800_to_2500_nm": 41}, "ground_state": {"method": "r²SCAN", "program": "dft", "energy_above_hull_meV_per_atom": 0, "magnetic_order": "none"}, "notes_on_the_results": {"notes": ["The free electrons' plasma energy is 4.78 eV (5.4 across c and 3.3 along c). The plasmon is given for light polarised across c, where the crystal conducts best. That polarisation's ε₁ first rises through zero at 4.99 eV, but with an ε₂ of 4.0 that is too damped to count as a plasmon. With such a loss a zero counts only if its width is under a fifth of its energy, and this one's width is 4.86 eV. The lowest zero that is sharp, or has little loss, is the plasmon at 11.88 eV.", "For light polarised across c, the ε₂ of the transitions between bands is already over 1 at 0.3 eV, the lowest energy that is looked at, so no onset is given. A clear window, in which it stays under 1 just above the plasmon, is looked for only where the plasmon lies under 5 eV.", "At 633 nm, by axis, ε is −8.1 + 14i across c and −16 + 15i along c. Depending on the polarisation, it reflects 62% across c and 74% along c, a contrast of 12 points.", "Between 0.5 and 5 eV, a small sphere of it in water absorbs with its most prominent peak at 4.16 eV, where its cross-section for each volume is 79 μm² per μm³ and ε is −1.7 + 4.4i for the polarisation that absorbs most. The sphere's plasmon needs ε₁ near −3.5 and a small ε₂.", "From 5.30 eV to 7.09 eV, ε₁ is negative for one polarisation and positive for another, and that is the widest of several such stretches. But to count as hyperbolic it has to be larger in size than ε₂ in both, and no such range is 0.05 eV wide. Within that stretch it comes nearest at 6.26 eV, where ε is 0.92 + 4.2i across c and −0.78 + 3.5i along c."]}, "run_times": {"this_property": ["r²SCAN single point with independent-particle optics (10 atoms, 294 k-points, 147-point k-mesh for the optics, 164 bands, k·p interpolation between the k-points): 1.8 min on 4 vCPUs (AMD EPYC)."]}}